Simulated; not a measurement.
{"formula": "Ta4MoOSe9", "space_group": "R3m", "property": "electric field gradients and quadrupole couplings", "method": {"name": "r²SCAN+rVV10", "program": "dft", "known_error": "In our tests on 74 crystals, none a known magnet or with a U, 83 quadrupole couplings lay typically 10% from the measured ones, but small ones can be far off, and in four salts with nearly degenerate d orbitals Fe's Mössbauer splittings were mostly 1.6 to 3 times too large."}, "notes": ["The gradients are for atoms at rest. Vzz is the tensor's principal value of largest size. A coupling is the size of eQVzz/h, for the isotope's tabulated quadrupole moment Q (Stone, IAEA, INDC(NDS)-0833, 2021). A site's number counts its element's sites in the structure's order.", "Spin–orbit coupling is left out, which can move the gradients at and beside Ta. In our tests it moved some heavy elements' by next to nothing, and Bi's in Bi₂Se₃ by over half.", "The gradients are those of the magnetic state, whose order, uneven filling of the orbitals or slight distortion can give a site a gradient or an asymmetry that the structure's symmetry forbids. Where it makes a site's atoms differ, the largest is given. An NQR line leaves out the hyperfine field of that order, which would split it.", "The remaining notes are on the crystal's structure and ground state.", "The magnetic orders were compared without spin–orbit coupling, which is strong on Ta, and can change which is lowest.", "r²SCAN+rVV10 can give a metal moments that are too large, or that the real one lacks, and can choose the wrong order."], "caution": "The crystal's structure or ground state is in some doubt; see the notes after the results.", "values": {"sites": {"Ta1": {"Vzz_1e21_V_per_m2": 9.68, "asymmetry": 0.0, "isotope": "181Ta", "quadrupole_coupling_size_MHz": 742, "highest_NQR_line_MHz": 159}, "Ta2": {"Vzz_1e21_V_per_m2": -16.8, "asymmetry": 0.0, "isotope": "181Ta", "quadrupole_coupling_size_MHz": 1291, "highest_NQR_line_MHz": 277}, "Ta3": {"Vzz_1e21_V_per_m2": -17.3, "asymmetry": 0.0, "isotope": "181Ta", "quadrupole_coupling_size_MHz": 1326, "highest_NQR_line_MHz": 284}, "Ta4": {"Vzz_1e21_V_per_m2": -17.3, "asymmetry": 0.0, "isotope": "181Ta", "quadrupole_coupling_size_MHz": 1324, "highest_NQR_line_MHz": 284}, "Mo": {"Vzz_1e21_V_per_m2": -7.8, "asymmetry": 0.0, "isotope": "95Mo", "quadrupole_coupling_size_MHz": 4.15, "highest_NQR_line_MHz": 1.24}, "O": {"Vzz_1e21_V_per_m2": -5.32, "asymmetry": 0.0, "Vzz_axis": "along c", "isotope": "17O", "quadrupole_coupling_size_MHz": 3.29, "highest_NQR_line_MHz": 0.988}, "Se1": {"Vzz_1e21_V_per_m2": -3.84, "asymmetry": 0.0}, "Se2": {"Vzz_1e21_V_per_m2": -4.13, "asymmetry": 0.0}, "Se3": {"Vzz_1e21_V_per_m2": -13.9, "asymmetry": 0.0}, "Se4": {"Vzz_1e21_V_per_m2": -3.92, "asymmetry": 0.0}, "Se5": {"Vzz_1e21_V_per_m2": -3.96, "asymmetry": 0.0}, "Se6": {"Vzz_1e21_V_per_m2": -4.87, "asymmetry": 0.0}, "Se7": {"Vzz_1e21_V_per_m2": -3.96, "asymmetry": 0.0}, "Se8": {"Vzz_1e21_V_per_m2": -10.2, "asymmetry": 0.0}, "Se9": {"Vzz_1e21_V_per_m2": -11.2, "asymmetry": 0.0}}}, "structure": {"cell": {"a": 3.366, "c": 95.038}, "sites": [["Ta", "3a", 0, 0, 0], ["Ta", "3a", 0, 0, 0.1951], ["Ta", "3a", 0, 0, 0.3907], ["Ta", "3a", 0, 0, 0.7928], ["Mo", "3a", 0, 0, 0.5965], ["O", "3a", 0, 0, 0.3433], ["Se", "3a", 0, 0, 0.1083], ["Se", "3a", 0, 0, 0.144], ["Se", "3a", 0, 0, 0.3147], ["Se", "3a", 0, 0, 0.5106], ["Se", "3a", 0, 0, 0.5462], ["Se", "3a", 0, 0, 0.7061], ["Se", "3a", 0, 0, 0.7418], ["Se", "3a", 0, 0, 0.9126], ["Se", "3a", 0, 0, 0.947]], "relaxed_in": "r²SCAN+rVV10", "starting_structure": "a calculated one, made by putting other elements into a structure from the Materials Project or the Crystallography Open Database and relaxing it with the learned potential PET-OMat"}, "ground_state": {"method": "r²SCAN+rVV10", "program": "dft", "energy_above_hull_meV_per_atom": 105, "magnetic_order": "ferrimagnetic", "kind_of_order_is_decided_in_this_method": false}, "notes_on_the_results": {"notes": ["By Löwdin's projections, O's p orbital along the axis of Vzz holds 1.69 electrons, and the two across it 1.60 each on average. These counts move charge from anions to cations, so they compare only between sites with like neighbours, and to about 0.03 electron. In our tests an imbalance of under 0.2 electron followed the gradient poorly.", "At Ta1, Ta2, Ta3, Ta4, Mo, Se1, Se2, Se3, Se4, Se5, Se6, Se7, Se8 and Se9, a coarser mesh of k-points may change the gradient by up to a quarter, or by 0.04 × 10²¹ V/m² where it is small.", "The remaining notes are on the crystal's structure and ground state.", "The magnetic order is undecided, since the lowest states are too close to rank with confidence.", "The Ta ions lie on a symmetry axis and, by a rough count from the net moment, may have their d level partly filled, and no run started from a Jahn–Teller distortion that alternates from ion to ion. So r²SCAN+rVV10 could have missed a gap that needs such a distortion, or an order of the orbitals or charges."]}, "run_times": {"this_property": ["r²SCAN+rVV10 single point with electric field gradients, 2 runs (15 atoms, spin-polarised): 1.8 min (361 k-points) and 3.2 min (784 k-points) on 16 vCPUs (AMD EPYC).", "r²SCAN+rVV10 single point (15 atoms, 512 k-points, spin-polarised): 2.7 min on 16 vCPUs (AMD EPYC).", "Together these used 2.1 vCPU-hours."]}}